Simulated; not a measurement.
{"formula": "Cu3Sn", "space_group": "Pmmn", "property": "Raman spectrum", "method": {"name": "harmonic modes at Γ, from force constants by perturbation theory in r²SCAN", "program": "The DFT code, with our own scripts for the modes and their symmetries", "known_error": "In our tests on 8 metals, half of 23 measured Raman lines were met within 2.1%, but three were 13 to 15% off."}, "notes": ["The lines' areas aren't calculated.", "The k-points can move a metal's low modes far: in our tests a denser mesh raised one by half in one metal, and made a large imaginary one real in another.", "The values leave out spin–orbit coupling.", "The remaining notes are on the crystal's structure and ground state.", "r²SCAN puts grey tin, the reference for Sn, about 0.1 eV per atom too far below white tin, the metal (against the real difference in Mehl et al., arXiv:2010.07168). So a metal's formation energy can be about 0.1 eV too high for each Sn atom, as our fit to measured intermetallics also finds, with a wide scatter. That changes its energy above the hull only where elemental Sn is a competing phase."], "caution": "Some of these results are doubtful; see the notes after them.", "structure": {"origin_choice": 2, "cell": {"a": 4.288, "b": 5.46, "c": 4.792}, "sites": [["Cu", "2a", 0.25, 0.25, 0.201], ["Cu", "4e", 0.25, 0.503, 0.6553], ["Sn", "2b", 0.25, 0.75, 0.1578]], "relaxed_in": "r²SCAN", "starting_structure": "a calculated one from the Materials Project"}, "values": {"lines_allowed_by_symmetry": 12, "strongest_line_cm-1": null, "strongest_line_percent_of_area": null, "strongest_line_efficiency_1e-9_per_cm_per_sr": null, "total_efficiency_1e-9_per_cm_per_sr": null, "lines": [{"frequency_cm-1": 92, "symmetry": "B3g", "kinetic_energy_and_motion": "Cu 63%, Sn 37%"}, {"frequency_cm-1": 101, "symmetry": "Ag", "kinetic_energy_and_motion": "Sn 62%, Cu 38%"}, {"frequency_cm-1": 101, "symmetry": "B2g", "kinetic_energy_and_motion": "Sn 76%, Cu 24%"}, {"frequency_cm-1": 109, "symmetry": "Ag", "kinetic_energy_and_motion": "Cu 91%"}, {"frequency_cm-1": 112, "symmetry": "B3g", "kinetic_energy_and_motion": "Cu 85%"}, {"frequency_cm-1": 119, "symmetry": "B2g", "kinetic_energy_and_motion": "Cu 100%"}, {"frequency_cm-1": 140, "symmetry": "Ag", "kinetic_energy_and_motion": "Cu 100%"}, {"frequency_cm-1": 154, "symmetry": "B3g", "kinetic_energy_and_motion": "Cu 96%"}, {"frequency_cm-1": 172, "symmetry": "B1g", "kinetic_energy_and_motion": "Cu 100%"}, {"frequency_cm-1": 186, "symmetry": "B3g", "kinetic_energy_and_motion": "Cu 56%, Sn 44%"}, {"frequency_cm-1": 192, "symmetry": "Ag", "kinetic_energy_and_motion": "Cu 71%, Sn 29%"}, {"frequency_cm-1": 219, "symmetry": "B2g", "kinetic_energy_and_motion": "Cu 77%, Sn 23%"}], "optical_modes_by_where_symmetry_allows_them": {"Raman": "4Ag + B1g + 3B2g + 4B3g", "infrared": "3B1u + 3B2u + 2B3u", "neither Raman nor infrared": "Au"}}, "ground_state": {"method": "r²SCAN", "program": "dft", "energy_above_hull_meV_per_atom": 32, "magnetic_order": "none"}, "notes_on_the_results": {"notes": ["In r²SCAN the crystal has no gap, so any laser would be in resonance.", "A separate calculation of its harmonic spectrum, by frozen waves, found no imaginary mode at its own wavevectors.", "The remaining notes are on the crystal's structure and ground state.", "Another structure of this formula, one from the Materials Project in space group P6_3/mmc, lies 5 meV per atom below the crystal."]}, "run_times": {"this_property": ["r²SCAN DFPT Γ-point phonons with their ground state (8 atoms, 784 k-points): 10 min on 16 vCPUs (AMD EPYC)."]}}